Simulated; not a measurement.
{"formula": "ZnTe", "space_group": "F-43m", "property": "sound speeds, the Debye temperature, and rough estimates of the thermal conductivity", "method": {"name": "Christoffel's equation for sound, starting from the crystal as relaxed in r²SCAN", "program": "VASP 6.6.1", "run_in": "r²SCAN", "by_quantity": ["Debye temperature, longitudinal speed of sound, transverse speed of sound: r²SCAN, from the elastic constants"], "in_general": "The elastic constants, from strained cells in the ground state's own method, give the speeds and the Debye temperature. Cahill's model gives the conductivity of a glass, and Slack's formula a rough one for the crystal, with no scattering calculated and the anharmonicity guessed from Poisson's ratio. In our test on 51 measured crystals, with r²SCAN's elastic constants, Slack's was typically off by a factor of 2.6, either way. The ground state's own program gives the stresses. Our own scripts fit the elastic constants to them, and apply the published formulas."}, "values": {"longitudinal_sound_speed_of_a_polycrystal_in_km/s": 3.86, "shear_sound_speed_of_a_polycrystal_in_km/s": 2.12, "Debye_mean_of_the_sound_speeds_in_km/s": 2.35, "highest_sound_speed_in_any_direction_in_km/s": 4.12, "lowest_sound_speed_in_any_direction_in_km/s": 1.71, "acoustic_impedance_of_a_polycrystal_in_MRayl": 21.6, "Debye_temperature_from_the_elastic_constants_in_K": 228, "least_lattice_thermal_conductivity_at_300_K_by_Cahill's_model_in_W/(m_K)": 0.46, "lattice_thermal_conductivity_at_300_K_by_Slack's_formula_in_W/(m_K)": 8.3}, "structure": {"cell": {"a": 6.118}, "sites": [["Zn", "4a", 0, 0, 0], ["Te", "4c", 0.25, 0.25, 0.25]], "relaxed_in": "r²SCAN", "starting_structure": "a measured one from the Crystallography Open Database"}, "notes_on_the_results": {"notes": ["Sound, from the elastic constants by VASP's r²SCAN: in a polycrystal 3.86 km/s lengthwise and 2.12 in shear, from a bulk modulus of 49.9 GPa, a shear modulus of 25.3 GPa and a density of 5.60 g/cm³. Its acoustic impedance is 21.6 MRayl.", "The three waves' speeds in km/s are 3.58, 2.45 and 2.45 along a. Over all directions they range from 1.71 to 4.12.", "Debye temperature: 228 K, from a mean speed of 2.35 km/s, which is over the single crystal's directions and weights the slowest waves most.", "Cahill's model gives 0.46 W/(m K) at 300 K for the conductivity that its lattice would have as a glass, which is roughly the least that it could have.", "Slack's formula gives 8.3 W/(m K) at 300 K, for 2 atoms in the primitive cell and a Grüneisen parameter of 1.67, which is only guessed from Poisson's ratio, 0.28. No scattering of phonons was calculated."]}, "run_times": {"this_calculation": ["The learned potential PET-OMat, finite-difference Hessian to precondition DFT's relaxation, 2 runs (2 atoms): 8 s each on 4 vCPUs (AMD EPYC).", "VASP, r²SCAN relaxation in a fixed cell for the elastic constants, 2 runs (2 atoms, 7×7×7 k-mesh, 2 steps): 75 to 79 s each on 4 vCPUs (AMD EPYC).", "Together these used 11 vCPU-minutes."]}}